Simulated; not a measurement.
{"material": "amorphous Ge₂₅Si₂₅Te₂₈Se₂₂", "family": "selector and phase-change alloys", "design": {"base": "Te", "second": "Se", "second_percent": 22, "third": "Ge", "third_percent": 25, "fourth": "Si", "fourth_percent": 25}, "nominal_atomic_percent": {"Ge": 25.0, "Se": 22.0, "Si": 25.0, "Te": 28.0}, "method": "One cell of this glass, which learned potentials quenched from the melt and DFT then relaxed. One cell's values scatter about the glass's. The melts were cooled under a load, which was chosen to bring six trial glasses near their measured densities. So fast a quench leaves more disorder than a real glass has, and the composition may really crystallise or unmix. VASP then calculated the cells in r²SCAN+rVV10 at one k-point, without spin. A cell counts as relaxed if no force is over 0.15 eV/Å. A learned potential proposes how the ions follow a strain or a field, and directions in which it slides are pinned. That can leave one cell's modulus a fifth too high. The moduli are Voigt's averages, an upper bound. Neighbours are counted within 0.4 Å of the sum of their covalent radii but not across four-membered rings, and their means are over the atoms. The mean bond length averages each kind of bond's median. The formation energy is from the elements' crystals and molecules, whose runs had their own cutoff and k-meshes, with no correction. The electrons' responses are plain r²SCAN's. The spectrum is of independent electrons on a finer mesh, with the empty bands raised by HSE06's shift. Tauc's line is fitted where α is 100,000 to 400,000 per cm. The index is at 1550 nm, from that spectrum alone. The index leaves out the defects' absorption, below the Tauc gap or under 0.25 eV in r²SCAN. A nearly gapless cell's index can be a fifth from the others'.", "check_against_measurements": {"summary": "Against measurements on chalcogenide films and glasses, this method's mean error, and its root-mean-square error in a change, were: density 3% low and 4% (32 cases, and 1 with no value); Young's modulus 14% low and 20% (32 cases); index 7% high and 11% (18 cases); dielectric constant κ 4% high and 24% (8 cases, and 2 with no value); Tauc gap 22% low and 29% (27 cases). Over amorphous materials of all sorts, they were 1% high and 2% for 50 bond lengths, and 1% high and 13% for 53 coordination numbers. Between like materials the Tauc gap did no better than predicting no change. There were too few cases to judge dielectric constant κ. No formation energy or thermal conductivity was compared.", "properties": {"density": {"bar": "met", "least_change_taken_as_resolved": "10%"}, "Young's modulus": {"bar": "missed, with an error in a change of 20%, against a bar of 13% and 44% for predicting no change", "least_change_taken_as_resolved": "22%"}, "refractive index": {"bar": "missed, with an error in a change of 11%, against a bar of 3.5% and 22% for predicting no change", "least_change_taken_as_resolved": "13%"}, "mean bond length": {"bar": "missed, with an error in a change of 2.7% among films, against a bar of 2% and 22% for predicting no change", "least_change_taken_as_resolved": "4%"}, "mean coordination number": {"bar": "missed, with an error in a change of 13% (15% among films), against a bar of 10% and 69% for predicting no change", "least_change_taken_as_resolved": "17%"}}, "failed": {"Tauc gap, between like materials": "an error in a change of 29%, against a bar of 9% and 24% for predicting no change"}}, "atoms_in_the_cell": {"Ge": 25, "Se": 22, "Si": 25, "Te": 28}, "density_g_per_cm3": 4.416, "youngs_modulus_gpa": 26.505, "mean_coordination": 2.96, "mean_bond_length_angstrom": 2.489, "formation_energy_ev_per_atom": -0.04, "static_dielectric_constant": 15.322, "refractive_index": 3.375, "tauc_gap_ev": 0.975, "bulk_modulus_gpa": 20.305, "shear_modulus_gpa": 10.334, "electronic_dielectric_constant": 10.233, "hse06_gap_between_levels_at_gamma_ev": 0.777, "failures": [], "structure_from_the_learned_potential": {"cubic_cell_side_angstrom": 14.259, "positions_angstrom": {"Ge": [[13.014, 6.907, 8.605], [10.188, 13.971, 6.227], [8.953, 10.991, 4.362], [2.965, 12.788, 13.936], [7.804, 7.949, 2.391], [11.78, 10.783, 8.043], [10.629, 0.316, 3.753], [0.675, 12.122, 13.243], [9.348, 3.396, 13.38], [14.048, 13.296, 6.206], [13.015, 3.654, 13.499], [5.625, 1.829, 0.812], [4.174, 11.609, 4.466], [12.411, 9.655, 5.936], [7.739, 5.256, 9.145], [7.028, 5.822, 11.497], [2.866, 8.712, 13.302], [5.553, 5.907, 0.626], [13.564, 11.438, 4.459], [3.976, 5.895, 10.068], [13.445, 12.461, 11.245], [4.433, 0.985, 2.821], [10.189, 9.001, 5.066], [4.155, 2.449, 9.904], [8.135, 0.516, 2.754]], "Se": [[3.439, 2.717, 4.24], [3.94, 3.908, 0.68], [10.522, 1.632, 0.193], [0.616, 3.177, 1.701], [12.039, 2.421, 7.21], [0.062, 1.867, 12.247], [10.886, 3.984, 11.613], [7.302, 12.845, 11.073], [1.68, 9.665, 7.955], [3.028, 13.61, 5.487], [11.038, 5.618, 8.194], [7.447, 2.745, 2.155], [10.753, 7.473, 11.876], [3.137, 4.174, 11.61], [8.809, 1.859, 9.311], [0.219, 4.23, 5.312], [11.394, 3.609, 3.125], [1.747, 6.344, 9.173], [9.348, 5.401, 0.34], [5.078, 14.134, 8.566], [5.087, 10.321, 6.443], [10.45, 10.885, 13.198]], "Si": [[7.893, 0.051, 12.73], [5.162, 7.386, 11.548], [12.047, 13.104, 7.541], [0.118, 2.953, 10.249], [11.25, 5.619, 4.222], [8.734, 6.844, 12.877], [2.636, 4.003, 2.562], [10.636, 1.884, 10.701], [1.552, 8.578, 5.938], [2.4, 6.316, 3.082], [9.914, 5.537, 6.169], [11.651, 12.807, 12.804], [10.212, 0.395, 12.535], [3.584, 10.923, 7.973], [13.686, 7.695, 6.371], [13.346, 13.898, 9.334], [3.162, 13.168, 7.677], [10.771, 9.679, 11.274], [12.551, 1.833, 9.377], [1.075, 14.118, 8.109], [13.449, 6.186, 4.643], [9.818, 1.835, 7.248], [13.598, 3.014, 3.605], [5.06, 13.094, 10.647], [1.059, 4.99, 10.854]], "Te": [[1.82, 2.348, 8.37], [3.271, 6.781, 5.435], [7.639, 8.709, 14.144], [2.4, 13.723, 2.03], [6.59, 5.831, 3.134], [8.357, 7.503, 6.159], [10.713, 12.077, 2.82], [8.47, 3.463, 5.846], [0.338, 9.667, 13.817], [3.781, 7.801, 1.532], [3.818, 0.379, 12.218], [6.967, 7.888, 9.725], [13.188, 13.392, 0.472], [9.483, 10.41, 9.228], [0.057, 7.03, 2.46], [8.236, 12.275, 6.503], [13.181, 9.986, 10.264], [13.643, 0.504, 3.977], [14.176, 6.013, 12.748], [5.255, 4.471, 8.25], [4.545, 10.783, 13.927], [10.557, 7.675, 2.758], [7.157, 13.322, 0.649], [6.784, 10.216, 3.2], [7.096, 2.492, 12.366], [4.049, 10.787, 10.45], [1.692, 10.174, 4.0], [6.151, 14.106, 4.444]]}}, "structure_relaxed_by_dft": {"cubic_cell_side_angstrom": 14.332, "positions_angstrom": {"Ge": [[13.134, 7.059, 8.584], [10.233, 14.045, 6.165], [8.997, 11.03, 4.356], [2.95, 12.86, 14.038], [7.847, 7.949, 2.413], [11.812, 10.891, 8.112], [10.653, 0.323, 3.647], [0.633, 12.219, 13.369], [9.355, 3.38, 13.456], [14.051, 13.393, 6.187], [13.072, 3.623, 13.553], [5.597, 1.861, 0.745], [4.258, 11.644, 4.528], [12.466, 9.749, 6.002], [7.757, 5.301, 9.119], [7.08, 5.809, 11.507], [2.783, 8.701, 13.325], [5.584, 5.89, 0.644], [13.61, 11.5, 4.469], [3.979, 5.847, 10.103], [13.487, 12.582, 11.342], [4.498, 1.097, 2.862], [10.261, 9.077, 5.105], [4.12, 2.366, 9.927], [8.148, 0.505, 2.753]], "Se": [[3.496, 2.796, 4.331], [3.928, 3.923, 0.736], [10.555, 1.598, 0.15], [0.641, 3.242, 1.765], [12.117, 2.412, 7.261], [0.085, 1.869, 12.302], [10.956, 3.948, 11.682], [7.288, 12.91, 11.181], [1.703, 9.686, 8.035], [3.1, 13.646, 5.549], [11.251, 5.62, 8.198], [7.498, 2.727, 2.087], [10.758, 7.504, 11.885], [3.087, 4.142, 11.667], [8.867, 1.887, 9.305], [0.237, 4.371, 5.347], [11.483, 3.649, 3.163], [1.728, 6.313, 9.182], [9.359, 5.409, 0.314], [5.078, 14.173, 8.633], [5.132, 10.384, 6.545], [10.556, 10.893, 13.338]], "Si": [[7.905, 0.049, 12.831], [5.166, 7.34, 11.637], [12.078, 13.222, 7.564], [0.106, 2.926, 10.286], [11.339, 5.67, 4.23], [8.772, 6.843, 12.913], [2.657, 4.044, 2.652], [10.668, 1.863, 10.729], [1.573, 8.698, 5.967], [2.448, 6.378, 3.119], [10.044, 5.555, 6.212], [11.66, 12.863, 12.891], [10.22, 0.368, 12.562], [3.599, 10.968, 8.057], [13.781, 7.8, 6.342], [13.408, 13.958, 9.37], [3.157, 13.194, 7.727], [10.815, 9.746, 11.362], [12.6, 1.806, 9.422], [1.049, 14.147, 8.101], [13.534, 6.286, 4.627], [9.887, 1.822, 7.241], [13.7, 3.087, 3.681], [5.051, 13.152, 10.719], [1.042, 4.971, 10.883]], "Te": [[1.778, 2.306, 8.356], [3.292, 6.891, 5.471], [7.643, 8.69, 14.216], [2.439, 13.812, 2.059], [6.64, 5.826, 3.169], [8.526, 7.55, 6.323], [10.751, 12.118, 2.789], [8.584, 3.491, 5.827], [0.272, 9.732, 13.855], [3.818, 7.831, 1.512], [3.788, 0.367, 12.276], [6.941, 7.935, 9.82], [13.174, 13.535, 0.482], [9.519, 10.544, 9.338], [0.124, 7.132, 2.451], [8.357, 12.264, 6.542], [13.222, 10.093, 10.355], [13.983, 0.605, 4.035], [14.186, 6.003, 12.765], [5.275, 4.427, 8.266], [4.459, 10.79, 14.01], [10.616, 7.738, 2.79], [7.258, 13.304, 0.667], [6.789, 10.198, 3.261], [7.154, 2.516, 12.348], [4.091, 10.811, 10.535], [1.72, 10.335, 4.058], [6.203, 14.262, 4.485]]}}, "run_times": ["melt and quench on a learned NEP in LAMMPS, and an anneal on PET-MAD-S 1.6, 6 runs (100 atoms): 867 to 1,205 s each on 4 vCPUs (AMD EPYC).", "r²SCAN+rVV10 relaxation in VASP, 6 runs (100 atoms): 418 to 1,793 s each on 16 vCPUs (AMD EPYC, Intel Xeon).", "r²SCAN response to a field in VASP, 4 runs (100 atoms): 2,357 to 2,981 s each on 16 vCPUs (AMD EPYC, Intel Xeon).", "r²SCAN+rVV10 force constants in VASP, 4 runs (100 atoms): 427 to 634 s each on 16 vCPUs (AMD EPYC, Intel Xeon).", "r²SCAN+rVV10 elastic constants in VASP, 6 runs (100 atoms): 756 to 1,161 s each on 16 vCPUs (AMD EPYC, Intel Xeon).", "HSE06 levels in VASP, 4 runs (100 atoms): 121 to 192 s each on 16 vCPUs (AMD EPYC, Intel Xeon).", "r²SCAN optical spectrum in VASP, 4 runs (100 atoms): 297 to 700 s each on 16 vCPUs (AMD EPYC, Intel Xeon)."]}